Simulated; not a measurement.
{"formula": "MnIn(BF4)2", "space_group": "P-3m1", "property": "refractive index and optical absorption", "method": {"name": "r²SCAN+U by independent particles, moved to HSE06's gap, without excitons, local fields, phonons or spin–orbit coupling", "program": "dft", "known_error": "We have no test on magnets, and in our tests on 54 other crystals with direct gaps over 1.2 eV, it missed the refractive index measured below the gap by 3% on average."}, "notes": ["Those differ slightly, which adds to the error of any difference between the runs, and can by itself fail a check.", "In a magnet one shift for all transitions is crude, and those within an ion's own shell, which colour many such crystals, are missing.", "Spin–orbit coupling, which is left out, may change the gap and this spectrum.", "HSE06 can hold up moments and open a false gap in a compound that is really a metal, as many with one d electron or a mixed valence are.", "The onsets share the error of HSE06's gap. We have no test on such magnets, and in our tests on 44 magnetic insulators of 3d metals HSE06 missed the measured gap by 0.7 eV on average.", "The remaining notes are on the crystal's structure and ground state.", "In our tests on five chlorides and bromides, the gap in r²SCAN with a U was up to 1.5 eV too narrow. We have tested no fluoride, whose gap may be several eV too narrow.", "r²SCAN+U can choose the wrong magnetic order, or give one to a crystal that really has none."], "caution": "Some of these results are doubtful; see the notes after them.", "structure": {"cell": {"a": 5.949, "c": 6.267}, "sites": [["Mn", "1a", 0, 0, 0], ["In", "1b", 0, 0, 0.5], ["B", "2d", "1/3", "2/3", 0.206], ["F", "2d", "1/3", "2/3", 0.426], ["F", "6i", 0.2053, 0.7947, 0.1276]], "relaxed_in": "r²SCAN+U (U = 1.7 eV on Mn)", "starting_structure": "a calculated one from the Alexandria database"}, "values": {"refractive_index_at_long_wavelengths": 1.82, "electronic_permittivity": 3.51, "refractive_index_at_589_nm": 1.35, "refractive_index_at_589_nm_by_polarisation": {"across c": 1.53, "along c": 0.99}, "birefringence_at_long_wavelengths": 0.942, "birefringence_at_589_nm": 0.547, "abbe_number": null, "onset_of_direct_absorption_at_1_per_μm_eV": 1.47, "onset_above_band_gap_eV": 0.78, "onset_of_direct_absorption_at_10_per_μm_eV": 1.57, "direct_absorption_at_589_nm_per_μm": 17, "efficiency_of_an_ideal_solar_cell_0.5_μm_thick_by_direct_absorption_percent": 11.1}, "ground_state": {"method": "r²SCAN+U", "program": "dft", "energy_above_hull_meV_per_atom": 179, "magnetic_order": "antiferromagnetic"}, "notes_on_the_results": {"notes": ["Every transition is moved up by 0.44 eV, which makes the least direct gap 1.34 eV, as in HSE06. The band gap in HSE06 is 0.69 eV, and without phonons nothing is absorbed between the two.", "The transition across r²SCAN+U's least direct gap is forbidden or nearly so: its Kane energy 2|p|²/m is under 0.01 eV. The first transition at that point whose mean Kane energy is 1 eV or more lies 0.23 eV higher.", "Some polarisation reaches 1 per μm at 1.43 eV, and at 1.70 eV all of them do, a spread of 0.27 eV. By axis, it is first reached at 1.66 eV across c and 1.43 eV along c.", "Up to 8 eV, the mean ε₂, smoothed, has peaks of 7.2 at 1.7 eV, 0.74 at 4.6 eV, 2.5 at 5.4 eV and 3.1 at 6.6 eV.", "Light of 589 nm lies above the direct gap, so the index there is the real part of a complex one, which we haven't tested and which can change fast with the wavelength. The mean index doesn't rise from 656 nm to 486, where it is 1.55 and 1.15, so it has no Abbe number.", "The mean indices, the absorption, its onsets and the efficiency are from n and k averaged over the three principal polarisations, whose permittivities are the eigenvalues of the complex tensor. The electronic permittivity is the mean of those eigenvalues in the static limit, and so needn't be the mean index squared. At 589 nm the three polarisations have indices of 0.99, 1.53 and 1.53, and coefficients 4πk/λ of 48, 0.70 and 1.9 per μm. Where the polarisations differ much, a real film or powder can be far from their mean, depending on its grains' size and orientation. Strong transitions at lower photon energies push at least one polarisation's ε₁ near or below zero there. Local fields and those transitions' lifetimes would move and weaken that resonance, so the values at this wavelength are only rough.", "Sunlight (AM1.5G) offers 60.9 mA/cm² above the band gap of 0.69 eV, of which a film 500 nm thick on a mirror, with no reflection at its front, absorbs 30.6 by direct transitions. With only the radiative loss of a perfect absorber with that gap, a film's efficiency would be 11.1%. With so indirect a gap a real film also absorbs with a phonon's help, as silicon does, and could be far more efficient.", "The order of its spins splits polarisations that the given structure makes alike, so the spread of the onsets is unsure, and the birefringence may owe something to that order."]}, "run_times": {"this_property": ["HSE06 single point with band energies (24 atoms, 18 k-points, bands at 6 k-points, spin-polarised): 51 s on 16 vCPUs (AMD EPYC).", "PBEsol+U single point, 2 runs (24 atoms, 8 k-points, spin-polarised): 9 s each on 4 vCPUs (AMD EPYC).", "PBEsol+U search for the lowest filling of the orbitals (24 atoms, 8 k-points, spin-polarised, light settings): 8 s on 4 vCPUs (AMD EPYC).", "HSE06 single point with band energies (24 atoms, 18 k-points, bands at 6 k-points, spin-polarised): 5.2 min on 16 vCPUs (AMD EPYC).", "r²SCAN+U single point with independent-particle optics, 2 runs (24 atoms, 288 k-points, spin-polarised): 97 s (1 k-point for the optics, 42 empty bands) and 53 min (89 empty bands) on 16 vCPUs (AMD EPYC).", "Together these used 16 vCPU-hours."]}}